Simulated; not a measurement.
{"formula": "Ag3AsO4", "space_group": "P-43n", "property": "phonon-limited carrier mobility", "of": {"carriers": "electrons"}, "method": {"name": "An attempt at the Boltzmann equation with all phonons and electron–phonon matrix elements in PBEsol at the structure given", "program": "ABINIT 10.8.3"}, "notes": ["The remaining notes are on the crystal's structure and ground state.", "A real form can lie above another if it is made at high pressure or temperature. DFT can also misrank two forms, as r²SCAN puts rutile above anatase, and hcp Co above bcc.", "r²SCAN puts Cu's and Ag's filled d levels too high, so such a compound's gap is typically 0.8 to 1.5 eV too narrow, and can close."], "caution": "Some of these results are doubtful; see the notes after them.", "values": {"drift_mobility_300K_cm2_per_V_s": null}, "structure": {"cell": {"a": 6.139}, "sites": [["Ag", "6c", 0.25, 0.5, 0], ["As", "2a", 0, 0, 0], ["O", "8e", 0.1601, 0.1601, 0.1601]], "relaxed_in": "r²SCAN", "starting_structure": "a calculated one from the Materials Project"}, "ground_state": {"method": "r²SCAN", "program": "our DFT code", "energy_above_hull_meV_per_atom": 9, "magnetic_order": "none"}, "notes_on_the_results": {"notes": ["No value is given, since we calculate the scattering in PBEsol, in which this crystal's valence and conduction bands overlap or lie under 0.1 eV apart, or else meet once spin–orbit coupling is added.", "The remaining notes are on the crystal's structure and ground state.", "The crystal lies 9 meV per atom above another structure of this formula, one built by analogy with a form of Ag₃VO₄, in space group C2/c."], "on_the_method": {"known_error": "It leaves out defects, dopants, polarons and two-phonon scattering, and our tests, in which ten mobilities came out 0.7 to 3.2 times those measured, had no run that failed a check, as this one did."}}, "run_times": {"this_property": ["ABINIT, PBEsol search for band valleys with its ground state (16 atoms): 17 min on 32 vCPUs (AMD EPYC)."]}}